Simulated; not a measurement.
{"material": "amorphous Pb₄₅Nb₂₇Zr₂₀Bi₈ oxide", "nominal_atomic_percent": {"Bi": 3.02, "Nb": 10.21, "O": 62.19, "Pb": 17.01, "Zr": 7.56}, "how_its_cells_were_made": "The learned potential PET-MAD-S 1.6 cooled 6 melts of about 100 atoms (starting temperature 4000 to 4400 K) at 87 to 97 K/ps, with its pressure corrected to DFT's, to 45% of their starting temperature, and then to 300 K in a few ps. VASP, in r²SCAN+rVV10 without spin, then relaxed each glass's atoms and volume at 0 K. Springs kept the hot anions from pairing. So fast a quench leaves more disorder than a real glass has, and the composition may really crystallise or unmix.", "cell": "Number 3 of 6. One cell's values scatter about the glass's.", "atoms_in_the_cell": {"Bi": 3, "Nb": 11, "O": 63, "Pb": 17, "Zr": 7}, "structure": {"method": "A learned potential's quench, last relaxed in r²SCAN+rVV10 by our DFT code.", "cubic_cell_side_angstrom": 12.033, "positions_angstrom": {"Bi": [[5.44, 10.79, 5.5], [0.53, 1.76, 8.92], [5.86, 8.71, 1.95]], "Nb": [[4.46, 5.41, 6.92], [4.72, 6.52, 10.82], [2.91, 4.38, 9.39], [11.33, 4.79, 8.68], [8.2, 6.19, 11.83], [8.94, 7.14, 2.81], [7.17, 8.21, 6.78], [3.96, 12.03, 9.72], [6.9, 0.9, 10.24], [10.03, 5.52, 5.9], [0.41, 10.38, 9.28]], "O": [[0.9, 8.54, 8.77], [3.15, 7.41, 10.01], [11.38, 4.59, 5.21], [11.35, 11.57, 2.51], [6.44, 3.36, 3.91], [1.87, 11.77, 9.01], [5.65, 9.13, 7.43], [7.51, 2.19, 9.11], [4.71, 5.2, 8.97], [3.87, 0.54, 7.86], [3.11, 0.06, 11.45], [0.51, 1.98, 0.31], [8.52, 4.49, 5.29], [8.53, 6.82, 7.18], [4.73, 7.56, 0.3], [11.17, 3.46, 9.99], [11.18, 6.46, 7.26], [0.45, 10.67, 7.21], [3.7, 0.36, 5.31], [9.56, 6.03, 1.46], [5.02, 10.92, 3.38], [6.01, 6.79, 6.18], [0.77, 10.16, 11.06], [11.17, 11.93, 9.42], [4.65, 1.23, 2.39], [3.48, 6.95, 7.17], [1.42, 11.31, 4.69], [8.39, 11.64, 10.13], [7.38, 10.29, 2.21], [8.6, 7.27, 10.41], [7.47, 9.32, 5.33], [0.98, 1.28, 6.72], [10.17, 2.43, 1.47], [10.49, 9.53, 9.66], [10.4, 9.0, 7.05], [7.02, 1.04, 0.14], [3.1, 9.81, 6.96], [9.73, 4.41, 7.72], [9.89, 6.79, 4.45], [8.93, 4.49, 11.52], [5.91, 11.43, 9.48], [6.61, 0.5, 5.81], [3.16, 4.07, 7.4], [6.25, 4.38, 6.9], [7.69, 0.88, 2.81], [4.49, 4.9, 5.05], [7.59, 7.59, 1.14], [0.41, 3.68, 7.61], [2.41, 10.57, 2.2], [1.33, 5.36, 9.39], [7.27, 6.58, 3.6], [8.08, 9.05, 8.37], [5.36, 10.38, 0.64], [5.61, 7.64, 9.52], [5.03, 1.53, 10.26], [1.93, 1.47, 2.58], [9.68, 8.81, 2.65], [3.85, 10.09, 9.78], [3.51, 4.95, 11.14], [2.46, 2.61, 9.79], [6.45, 5.65, 11.42], [10.96, 6.37, 9.78], [11.73, 2.02, 4.13]], "Pb": [[3.04, 9.83, 0.06], [0.55, 9.82, 3.08], [6.9, 9.4, 10.38], [5.0, 1.99, 6.59], [0.45, 8.44, 6.48], [8.93, 10.63, 3.67], [4.46, 3.43, 2.96], [11.2, 4.04, 0.17], [2.72, 2.12, 0.28], [9.36, 10.98, 7.95], [8.03, 2.84, 1.38], [10.2, 11.12, 11.37], [8.08, 1.89, 4.77], [7.57, 4.48, 8.79], [11.47, 0.22, 5.4], [0.94, 7.28, 10.68], [1.19, 3.3, 5.45]], "Zr": [[9.88, 7.77, 8.57], [3.91, 8.57, 8.39], [11.87, 1.42, 2.2], [2.28, 11.6, 6.77], [3.09, 0.02, 3.34], [6.17, 11.96, 1.82], [6.69, 5.15, 4.94]]}}, "density": {"method": "The volume that VASP's r²SCAN+rVV10 gave after the learned potential's quench.", "known_error": "It was 4% from the measured density (root mean square) in 45 oxide glasses and dense films.", "g_per_cm3": 6.5}, "thermal_conductivity": {"method": "Calculated by the harmonic theory of Allen and Feldman, in r²SCAN+rVV10 without spin, by our plane-wave PAW DFT code. That relaxed the cell's atoms again at its volume, to 0.003 eV/Å, and found its force constants by perturbation theory, at 500 eV and Γ. They were interpolated to 4×4×4 wavevectors, with the long-ranged forces of the Born charges. A mode's diffusivity sums its couplings to the others by the heat flux, and we gave that sum's delta function a Gaussian's standard deviation of 0.88 meV, which is four spacings of the lower half of the modes. The modes have Bose–Einstein statistics, and the structure is frozen at every temperature. Anharmonicity, the long free paths of sound waves, any electrons' heat and a film's interfaces are left out.", "known_error": "It usually reads low, and it failed its check on films. For about 55 bulk oxide glasses at room temperature, it gave a median 0.8 of the measured value, and 0.65 to 1.1 for eight in ten. About a quarter of those were measured as diffusivities, which we multiplied by our own heat capacities. For 19 oxide and nitride films the median was 0.8 too, but that range was 0.5 to 1.6, and it predicted the changes between one laboratory's films no better than assuming none. In–Zn and In–Ga–Zn oxides read 0.45 to 0.75, and no oxide of Hf or Zr could be checked. Other temperatures are nearly unchecked, and the cold values can be much lower still, as Si₃N₄'s was at 100 K.", "at_300_k_w_per_m_k": 0.506, "along_x_y_and_z_at_300_k_w_per_m_k": [0.529, 0.499, 0.49], "by_temperature_w_per_m_k": {"100 K": 0.26, "150 K": 0.354, "200 K": 0.422, "250 K": 0.471, "300 K": 0.506, "400 K": 0.549, "500 K": 0.572, "600 K": 0.587}}, "dielectric_response": {"method": "Perturbation theory in r²SCAN+rVV10 by our DFT code, on a shifted 2×2×2 mesh, with the ions' part from the harmonic modes at Γ. One soft mode can dominate that part in a cell.", "known_error": "These weren't themselves checked against measurements. In 356 oxide cells both constants were a median 2% above those of a method in VASP, whose static constant erred by about 25% against measured oxides. That one was 1.6 to 1.8 times too high for five of nine films with much La or Zr, and only 0.4 to 0.6 of the four highest measured constants, those of Nb₂O₅, SrTa₂O₆, LaLuO₃ and a bismuth borate.", "electronic_dielectric_constant": 4.64, "static_dielectric_constant": 24.5, "mean_born_charges_e": {"Bi": 4.2, "Nb": 5.71, "O": -2.58, "Pb": 3.03, "Zr": 5.07}}, "run_times": ["r²SCAN+rVV10 relaxation, perturbation theory with a field and Allen–Feldman sums in our DFT code (101 atoms): 945 s on 16 vCPUs (AMD EPYC)."]}